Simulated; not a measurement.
{"formula": "Li2MoO3(TeO3)", "space_group": "P2_1/c", "property": "relaxed structure and ground state", "method": {"name": "vdW-DF3-opt2", "program": "VASP 6.6.1", "in_general": "The crystal is relaxed with density functional theory in VASP, a plane-wave PAW code, using vdW-DF3-opt2, a nonlocal van der Waals functional, with spin. DFT starts from a learned potential's guess (PET-MAD or PET-OMat) where that lies near the starting structure, and from the starting structure too where the guess goes far. A few collinear magnetic orders are tried wherever a moment survives, and the relaxation keeps the starting symmetry unless such an order lowers it. All this is at 0 K, for perfectly ordered crystals, without zero-point energy, spin–orbit coupling or a Hubbard U. VASP gives the energies, forces and stresses, and our own optimiser moves the atoms and the cell, with the stress corrected for the finite cutoff."}, "structure": {"cell": {"a": 5.358, "b": 13.056, "c": 8.421, "beta": 124.92}, "sites": [["Li", "4e", 0.0353, 0.0683, 0.233], ["Li", "4e", 0.2628, 0.1483, 0.0194], ["Mo", "4e", 0.4727, 0.0905, 0.7541], ["Te", "4e", 0.1875, 0.7068, 0.9372], ["O", "4e", 0.1489, 0.0557, 0.7542], ["O", "4e", 0.1891, 0.6921, 0.7041], ["O", "4e", 0.2247, 0.2495, 0.6931], ["O", "4e", 0.3046, 0.0217, 0.1594], ["O", "4e", 0.3216, 0.0937, 0.5059], ["O", "4e", 0.3347, 0.6537, 0.4635]], "relaxed_in": "vdW-DF3-opt2", "starting_structure": "a measured one from the Crystallography Open Database", "before_relaxation": {"space_group": "P2_1/c", "cell": {"a": 5.383, "b": 13.003, "c": 8.454, "beta": 124.62}, "sites": [["Li", "4e", 0.0323, 0.07, 0.2329], ["Li", "4e", 0.2581, 0.1476, 0.0164], ["Mo", "4e", 0.4702, 0.0897, 0.7528], ["Te", "4e", 0.1861, 0.7078, 0.9346], ["O", "4e", 0.1642, 0.0534, 0.7641], ["O", "4e", 0.1935, 0.6919, 0.7115], ["O", "4e", 0.2164, 0.2489, 0.6916], ["O", "4e", 0.3038, 0.0197, 0.1633], ["O", "4e", 0.3102, 0.0909, 0.5079], ["O", "4e", 0.3346, 0.6559, 0.4671]]}}, "values": {"volume_Å3_per_atom": 12.07, "density_g_per_cm3": 4.59, "formation_energy_eV_per_atom": -1.96, "band_gap_eV": 2.89, "least_direct_gap_eV": 2.98, "magnetic_order": "none"}, "measured": ["Measured at 293 K: a = 5.383 Å, b = 13.003 Å, c = 8.454 Å and β = 124.62° (Nguyen and Halasyamani, Inorganic Chemistry, 2012; COD 4330275). The relaxed volume is 0.8% smaller. In the measured cell, the relaxed fractional coordinates put every atom within 0.09 Å of its measured place."], "notes_on_the_results": {"notes": ["Relaxed Li₂MoO₃(TeO₃): space group P2_1/c, 40 atoms in the primitive cell, 12.07 Å³ per atom, 4.59 g/cm³", "Neighbours: Li1 has 5 O (4 at 1.93 to 2.04 and 1 at 2.68 Å) [1 more O at 2.95 Å]. Li2 has 5 O at 1.97 to 2.29 Å. Mo has 6 O (3 at 1.76 to 1.79 and 3 at 2.11 to 2.36 Å) [MoO₆ octahedron, uneven bonds, angles 76 to 105°]. Te has 3 O (1 at 1.90, 1 at 1.95 and 1 at 1.98 Å) [TeO₃ trigonal pyramid]. O1 has 1 Mo at 1.79 Å and 2 Li at 1.93 and 2.29 Å. O2 has 1 Te at 1.98 Å, 1 Mo at 2.11 Å and 1 Li at 2.12 Å. O3 has 1 Te at 1.90 Å, 2 Li at 2.07 and 2.68 Å and 1 Mo at 2.36 Å. O4 has 1 Mo at 1.76 Å and 2 Li at 1.96 and 1.97 Å. O5 has 1 Mo at 1.76 Å and 1 Li at 1.93 Å. O6 has 1 Te at 1.95 Å, 2 Li at 2.04 and 2.08 Å and 1 Mo at 2.14 Å. The shortest Li–Li distance is 2.88 Å and Li–Mo 3.11 Å.", "Formation energy: −1.960 eV per atom, from bcc Li (space group Im-3m), bcc Mo (space group Im-3m), trigonal Te (space group P3_121) and O₂ molecules.", "Magnetism: no moments survive from a start with parallel spins.", "Band gap (vdW-DF3-opt2): 2.89 eV, indirect, from Γ to the zone-boundary point k = (0, 0.5, 0.5). The least direct gap is 2.98 eV, at Γ. Here k is in the reciprocal axes of the conventional cell."]}, "run_times": {"this_calculation": ["The learned potential PET-MAD, first guess at the structure, which DFT may not use (40 atoms): 56 s on 4 vCPUs (AMD EPYC).", "VASP, vdW-DF3-opt2 single point, 2 runs (40 atoms): 3.8 min (12 k-points, spin-polarised, light settings) and 6.9 min (48 k-points) on 32 vCPUs (AMD EPYC).", "The learned potential PET-OMat, finite-difference Hessian to precondition DFT's relaxation (40 atoms): 16 s on 4 vCPUs (AMD EPYC).", "VASP, vdW-DF3-opt2 relaxation (40 atoms, 12 k-points, 4 steps): 7.8 min on 32 vCPUs (AMD EPYC).", "VASP, vdW-DF3-opt2 single point with band energies (40 atoms, 20 k-points, bands at 125 k-points): 16 min on 32 vCPUs (AMD EPYC).", "Together these used 18 vCPU-hours."]}}